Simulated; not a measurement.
{"formula": "C7H7LiO4", "space_group": "P2_1/c", "property": "point defect", "of": {"defect": "H vacancy", "site": ["H", "4e", 0.2864, 0.5833, 0.4201]}, "method": {"name": "r²SCAN+rVV10 supercell at one k-point, searched from several starting structures in PBEsol, corrected for its size, and set against HSE06's band edges", "program": "VASP 6.6.1, with our DFT code for the band edges and the permittivity, our DFT code for the search for higher spins, and pydefect 0.10.1 for the correction"}, "notes": ["The remaining notes are on the crystal's structure and ground state.", "The gap in r²SCAN+rVV10 is typically 20 to 30% too narrow, by our tests."], "caution": "Some of these results are doubtful; see the notes after them.", "values": {"host_band_gap_eV": 4.26, "stable_charges": [0, -1], "further_charges_may_be_stable": true, "transition_levels": [{"charges": "0/-1", "above_valence_band_eV": 1.74, "below_conduction_band_eV": 2.53}], "formation_energy_with_fermi_level_at_valence_band_top_eV": {"0": 2.29, "-1": 4.03}, "formation_energy_with_fermi_level_in_mid_gap_eV": 1.89, "growth_for_these_energies": {"chemical_potentials_from_elements_at_0_K_eV": {"H": -0.32}, "in_equilibrium_with": ["the phases into which the crystal would decompose, in its place", "elemental C", "solid CH₄ from the Materials Project"]}, "unpaired_electrons": {"0": 1, "-1": 0}, "capture_of_a_carrier": {"charge_before": 0, "captures": "electron", "zero_phonon_line_eV": 2.53, "relaxation_energy_eV": null, "mean_phonon_energy_meV": null, "huang_rhys_factor": null, "classical_barrier_to_nonradiative_capture_eV": null, "emission_peak_if_radiative_eV": null, "emission_width_at_300_K_eV": null}}, "structure": {"cell": {"a": 12.871, "b": 4.673, "c": 12.708, "beta": 109.86}, "sites": [["Li", "4e", 0.0037, 0.0501, 0.3523], ["H", "4e", 0.0959, -0.0215, 0.8491], ["H", "4e", 0.142, 0.2192, 0.7897], ["H", "4e", 0.1816, 0.6048, 0.7142], ["H", "4e", 0.2864, 0.5833, 0.4201], ["H", "4e", 0.3888, 0.0628, 0.7808], ["H", "4e", 0.4401, 0.2303, 0.4696], ["H", "4e", 0.488, -0.034, 0.6497], ["C", "4e", 0.1549, 0.7183, 0.5386], ["C", "4e", 0.2509, 0.5212, 0.5711], ["C", "4e", 0.2837, 0.118, 0.1757], ["C", "4e", 0.309, 0.0347, 0.9982], ["C", "4e", 0.3673, 0.177, 0.7019], ["C", "4e", 0.3949, 0.2298, 0.0261], ["C", "4e", 0.4224, 0.1235, 0.6274], ["O", "4e", 0.0737, 0.1379, 0.7946], ["O", "4e", 0.1136, 0.7035, 0.938], ["O", "4e", 0.1165, 0.7061, 0.1145], ["O", "4e", 0.2353, 0.0538, 0.2519]], "relaxed_in": "r²SCAN+rVV10", "starting_structure": "a measured one from the Crystallography Open Database"}, "ground_state": {"method": "r²SCAN+rVV10", "program": "our DFT code", "energy_above_hull_meV_per_atom": 133, "magnetic_order": "none"}, "notes_on_the_results": {"notes": ["Charges from +3 to −1 were calculated, in a supercell of 152 atoms whose images lie 9.3 Å apart. There, at one mean-value k-point, away from Γ, VASP relaxed eleven defect structures with PBEsol, and then, with r²SCAN+rVV10, the best at each charge that the defect held. A relaxation stops, often at its first step in the second functional, once it is predicted to gain under 4 meV more in the first or 8 meV in the second, and that gain is counted. One that runs out of steps may have up to 50 meV left. The size correction (after Kumagai and Oba) uses a static permittivity of 3.3 to 4.3 by axis. Of three sites it is on the one that is lowest at a charge of +1, by 0.13 and 0.38 eV in PBEsol. Its other charges were started only there, and on another site its levels may differ. Of the seven sites that H has, only three were calculated.", "Aligned by the mean electrostatic potential, HSE06's valence-band top lies 0.41 eV below r²SCAN+rVV10's, and its conduction-band bottom 0.40 eV above r²SCAN+rVV10's, whose gap is 3.45 eV with the supercell's settings. Unless it is said below, a deep level stays put while those edges move, so its depth changes by that edge's shift.", "It isn't known whether the defect can turn positive.", "At a charge of 0, with one unpaired electron and 72% of the atoms' spin on one C, its nearest C (at first 1.08 Å away) moves about 0.05 Å outwards. At a charge of −1, one H atom nearby moves 2.3 Å, into the empty site (so that the vacancy is then on that atom's site), and then has 1 C at 1.09 Å.", "By these energies the crystal can't form from H₂ and O₂ at 1000 K and 1 bar (−0.71 eV for H and −1.10 eV for O), so, of the growths that its competing phases allow, the one that needs the least of those gases is taken, whether or not it is the best. These energies put the crystal 133 meV per atom above its competing phases of other formulas, so it is taken as level with them, which narrows the chemical potentials' range or fixes them.", "Where a closed shell's last filled and first empty orbitals lay close in energy and were at least partly localised, our DFT code relaxed it in r²SCAN+rVV10 both without spin and as a triplet. For the charge of +1, where they lay 0.24 eV apart, the triplet puts a hole into the valence band, and so isn't counted as a state of the defect; its total energy is 0.28 eV lower than the closed shell's. With the true, wider gap the defect might hold such a triplet, so the spin at +1 is unsure in r²SCAN+rVV10. No state with opposed spins and no net moment was sought.", "For the charge of +1 the higher spin is passed over only for how its spread carriers are counted. With the true, wider gap the defect might hold them otherwise than in r²SCAN+rVV10, and that spin might then be the lower. So the energy at a charge of +1 turns on that, and isn't settled.", "At a charge of 0 the defect can capture an electron from the conduction-band bottom, which frees 2.53 eV. The energy that the atoms then give to phonons is uncertain, since before they move the captured carrier may lie partly in a band, so it isn't given, and nor is what follows from it. Any error in HSE06's gap passes into these energies. The electron is taken from its band's edge, though by this method it first traps itself in this crystal, by perhaps 0.39 eV, which would lower the zero-phonon line by as much.", "These numbers aren't settled, and are only for information. With the Fermi level at the valence-band top, the formation energy came out at 2.61 eV at a charge of +1.", "With the Fermi level less than 0.24 eV below the conduction-band bottom its energy is below zero, so it would form until it had pushed the Fermi level back. No growth is in equilibrium with so unstable a crystal. Its own atoms' chemical potentials are on average 0.13 eV higher than those that are used, and one element's may be many times that, which would shift the formation energies, but not the levels.", "At a charge of −1 the vacancy has moved from the site that is named to a neighbouring one, which may be of another kind. Only the nearest neighbours are listed, so longer bonds may be left out. HSE06 often makes so wide a gap too narrow, by a few tenths of an eV or, in the widest, by over 2 eV, so levels may lie further from one edge or both than is given, and one just inside the true gap may be missed. The edges' error also passes into the formation energies of charged states, and of those with a shallow or localised carrier."], "on_the_method": {"known_error": "This sort of defect wasn't checked systematically, but donors' levels deeper than 0.1 eV were 0.4 eV from measured ones on average, and anion vacancies' 0.6 eV; formation energies were 0.5 eV off for Schottky and Frenkel pairs, nearly all in halides, and a like calculation of neutral oxygen vacancies was 0.8 eV off."}}, "run_times": {"this_property": ["Our DFT code, r²SCAN single point, 2 runs (76 atoms): 10 s (16 k-points) and 19 s (60 k-points) on 16 vCPUs (AMD EPYC).", "Our DFT code, r²SCAN single point with band energies, 3 runs (76 atoms): from 11 s (16 k-points, bands at 5 k-points) to 23 s (16 k-points, bands at 55 k-points) on 16 vCPUs (AMD EPYC), summing to 52 s.", "Our DFT code, HSE06 single point (76 atoms, 12 k-points): 2.0 min on 32 vCPUs (AMD EPYC).", "Our DFT code, r²SCAN DFPT Γ-point phonons, permittivity and Born charges with their ground state (76 atoms, 16 k-points, further k-points of its own for the field's response): 4.2 min on 16 vCPUs (AMD EPYC).", "pydefect, finite-size charge corrections, 14 runs: 2 to 4 s each on 4 vCPUs, summing to 41 s.", "Our DFT code, r²SCAN+rVV10 relaxation of a supercell's atoms, to compare its spins, 2 runs (151 atoms, 1 k-point): 4.3 min (4 steps) and 16 min (spin-polarised, 8 steps) on 4 vCPUs (Intel Xeon).", "Its runs, timed or not, include those on the perfect crystal, and any on an element, but not those behind its hull of competing phases."]}}